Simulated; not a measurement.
{"formula": "MgHf2O5", "space_group": "Cmcm", "property": "point defect", "of": {"defect": "Nb on Hf's site"}, "method": {"name": "HSE06 supercell at one k-point, with the atoms held where r²SCAN left them after a search in PBEsol, and corrected for its size", "program": "VASP 6.6.1, with our DFT code for the band gap and the permittivities, and pydefect 0.10.1 for the correction", "known_error": "Twenty donors' levels were 0.13 eV from measured ones on average, but the eight deeper than 0.1 eV were 0.3 off and the worst 1.2."}, "notes": ["Charges from +1 to −3 were calculated, in a supercell of 80 atoms whose images lie 10.3 Å apart. There, at one mean-value k-point, away from Γ, VASP relaxed 21 defect structures with PBEsol, and then, with r²SCAN, the best at each charge that the defect held. A relaxation stops, often at its first step in the second functional, once it is predicted to gain under 4 meV more in the first or 8 meV in the second, and that gain is counted. One that runs out of steps may have up to 50 meV left. The size correction (after Kumagai and Oba) uses a static permittivity of 11.0 to 13.0 by axis.", "Each charge's spin was chosen at a k-point that splits degenerate levels, and in PBEsol unless another came close there, so a higher one may be the true one. Only the nearest neighbours are listed, so longer bonds may be left out.", "The remaining notes are on the crystal's structure and ground state.", "The gap in r²SCAN is typically 20 to 30% too narrow, by our tests."], "caution": "Some of these results are doubtful; see the notes after them.", "values": {"host_band_gap_eV": 6.45, "stable_charges": [1, 0, -1, -2], "transition_levels": [{"charges": "+1/0", "above_valence_band_eV": 3.99, "below_conduction_band_eV": 2.46}, {"charges": "0/-1", "above_valence_band_eV": 5.22, "below_conduction_band_eV": 1.23}, {"charges": "-1/-2", "above_valence_band_eV": 6.37, "below_conduction_band_eV": 0.08}]}, "structure": {"cell": {"a": 3.953, "b": 10.297, "c": 10.407}, "sites": [["Mg", "4c", 0, 0.1854, 0.25], ["Hf", "8f", 0, 0.1369, 0.5684], ["O", "4c", 0, 0.7717, 0.25], ["O", "8f", 0, 0.0491, 0.1136], ["O", "8f", 0, 0.3063, 0.0672]], "relaxed_in": "r²SCAN", "starting_structure": "a guess, made by putting other elements into another crystal's structure, and relaxing or resizing it with learned potentials"}, "ground_state": {"method": "r²SCAN", "program": "our DFT code", "energy_above_hull_meV_per_atom": 42, "magnetic_order": "none"}, "notes_on_the_results": {"notes": ["VASP then ran HSE06 on five of the defect's structures and on the perfect cell, with the atoms held. Those are the states that were stable in r²SCAN or might become so, with any other spin that lay lowest in PBEsol but that neither of the two could hold, and the hybrid hasn't tested any other charge. The valence-band top is the perfect cell's highest level, moved by r²SCAN's step from its k-point to the true top, and the gap of 6.5 eV is HSE06's by our DFT code. These values leave out spin–orbit coupling, which hardly changes the ground state's gap.", "As the Fermi level rises through the gap, the defect's charge goes from +1 to 0, then −1, then −2. (+1/0) lies 3.99 eV above the valence-band top and 2.46 eV below the conduction-band bottom. (0/−1) lies 5.22 eV above the valence-band top and 1.23 eV below the conduction-band bottom. (−1/−2) lies 6.37 eV above the valence-band top and 0.08 eV below the conduction-band bottom.", "Counting from the valence-band top, the study from r²SCAN's energies, in the same gap, has (+1/0) at 4.12 eV; (0/−1) at 5.19 eV; (−1/−2) at 6.18 eV.", "At a charge of +1, it has 6 O at 1.88 to 2.20 Å, where Hf had 6 O at 1.97 to 2.24 Å. At a charge of 0, with one unpaired electron and 91% of the atoms' spin on one Nb, it has 6 O at 1.91 to 2.25 Å, where Hf had 6 O at 1.97 to 2.24 Å. At a charge of −1, with two unpaired electrons and 93% of the atoms' spin on one Nb, it has 6 O at 2.03 to 2.39 Å, where Hf had 6 O at 1.97 to 2.24 Å. At a charge of −2, with three unpaired electrons and 85% of the atoms' spin on one Nb, it has 6 O at 2.12 to 2.45 Å, where Hf had 6 O at 1.97 to 2.24 Å.", "Where Nb has a partly filled d or f shell, its levels are less sure, since its structures and spins come from semilocal functionals, and a hybrid too can misplace such a shell. That near the conduction-band bottom, and at so high a charge, (−1/−2) may not lie in the gap at all, given the error of the correction for the cell's size.", "In r²SCAN another spin lay about as low at a charge of −2. The hybrid may not have been run with that spin, so such a charge may be more stable than it seems here.", "In the study in r²SCAN, the last electron at a charge of −2 is bound hardly more deeply, if at all, than one that traps itself in the perfect crystal, which gains 0.32 eV with its self-interaction avoided. So it may belong or pass to the host, and that charge may not be stable. HSE06 often makes so wide a gap too narrow, by a few tenths of an eV or, in the widest, by over 2 eV, so levels may lie further from one edge or both than is given, and one just inside the true gap may be missed."]}, "run_times": {"this_property": ["Our DFT code, r²SCAN single point (16 atoms, 48 k-points): 11 s on 4 vCPUs (AMD EPYC).", "Our DFT code, HSE06 single point with band energies (16 atoms, 24 k-points, bands at 2 k-points): 48 s on 16 vCPUs (AMD EPYC).", "Our DFT code, r²SCAN single point with band energies (16 atoms, 96 k-points, bands at 4 k-points): 11 s on 4 vCPUs (AMD EPYC).", "Our DFT code, r²SCAN DFPT Γ-point phonons, permittivity and Born charges with their ground state (16 atoms, 48 k-points, further k-points of its own for the field's response): 34 s on 16 vCPUs (AMD EPYC).", "pydefect, finite-size charge corrections, 27 runs: 2 to 3 s each on 4 vCPUs (AMD EPYC), summing to 75 s.", "Its runs, timed or not, include those on the perfect crystal, and the semilocal search for the defect's structures."]}}